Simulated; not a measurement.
{"material": "amorphous Sn₅₄In₄₆ oxide", "nominal_atomic_percent": {"In": 16.61, "O": 63.9, "Sn": 19.49}, "how_its_cells_were_made": "The learned potential PET-MAD-S 1.6 cooled 6 melts of about 97 atoms (starting temperature 3500 to 3900 K) at 77 to 85 K/ps, with its pressure corrected to DFT's, to 45% of their starting temperature, and then to 300 K in a few ps. VASP, in r²SCAN+rVV10 without spin, then relaxed each glass's atoms and volume at 0 K. Springs kept the hot anions from pairing. So fast a quench leaves more disorder than a real glass has, and the composition may really crystallise or unmix.", "cell": "Number 3 of 6. One cell's values scatter about the glass's.", "atoms_in_the_cell": {"In": 16, "O": 62, "Sn": 19}, "structure": {"method": "A learned potential's quench, last relaxed in r²SCAN+rVV10 by our DFT code.", "cubic_cell_side_angstrom": 10.666, "positions_angstrom": {"In": [[1.04, 10.29, 7.18], [10.06, 8.05, 1.0], [9.95, 4.66, 6.23], [9.32, 1.15, 0.97], [2.61, 6.75, 6.12], [4.02, 5.12, 8.56], [3.32, 10.43, 4.89], [6.91, 8.86, 10.14], [5.49, 8.15, 6.7], [8.63, 6.39, 3.62], [4.26, 0.53, 8.63], [7.45, 6.0, 8.99], [1.3, 5.09, 3.15], [6.41, 2.71, 9.84], [6.23, 0.74, 6.06], [3.4, 2.87, 0.55]], "O": [[2.52, 9.98, 8.6], [9.48, 8.58, 2.97], [2.3, 3.63, 4.24], [3.22, 4.73, 6.71], [2.83, 2.0, 7.93], [7.71, 4.33, 10.24], [0.49, 1.52, 2.36], [4.91, 4.13, 10.31], [6.35, 5.27, 2.48], [6.16, 6.87, 10.37], [8.11, 0.36, 7.07], [4.97, 9.39, 9.56], [4.08, 9.67, 3.09], [10.06, 2.77, 10.04], [1.88, 8.93, 5.8], [4.06, 1.86, 5.17], [6.13, 0.28, 3.81], [1.29, 7.08, 1.56], [8.4, 3.49, 7.31], [2.31, 4.15, 9.64], [3.52, 6.43, 10.45], [6.99, 7.68, 3.23], [9.56, 2.67, 4.76], [3.37, 1.46, 2.28], [6.7, 2.54, 5.29], [9.38, 7.63, 5.41], [3.61, 4.38, 2.0], [1.99, 1.52, 10.52], [6.53, 6.44, 5.8], [8.7, 3.01, 1.82], [3.87, 7.24, 7.89], [8.87, 6.1, 7.54], [0.82, 4.35, 1.28], [4.24, 7.61, 5.05], [10.38, 5.41, 4.34], [7.94, 1.16, 9.97], [0.79, 6.28, 6.95], [8.86, 7.84, 9.98], [4.62, 10.16, 6.59], [1.56, 1.06, 5.46], [10.54, 10.13, 0.63], [7.14, 8.35, 8.0], [1.35, 7.53, 9.56], [0.0, 1.05, 8.25], [10.1, 10.15, 5.31], [10.44, 5.52, 9.79], [9.26, 6.11, 1.64], [7.08, 9.34, 5.4], [4.33, 6.96, 2.35], [1.43, 9.65, 3.15], [5.0, 4.6, 4.74], [5.92, 2.5, 2.54], [4.95, 1.36, 0.09], [1.82, 7.04, 4.02], [8.67, 0.68, 3.12], [0.72, 3.38, 7.1], [10.18, 8.96, 7.81], [5.83, 1.77, 8.03], [7.9, 4.63, 4.54], [2.81, 9.3, 0.75], [6.0, 4.77, 7.97], [6.83, 9.95, 1.37]], "Sn": [[1.58, 5.77, 0.01], [5.54, 6.46, 3.97], [6.62, 4.39, 6.12], [10.55, 1.1, 4.21], [5.15, 5.67, 0.99], [1.14, 2.58, 8.97], [10.38, 7.07, 8.42], [1.64, 0.21, 1.37], [8.57, 9.06, 6.66], [4.24, 3.16, 3.57], [9.45, 4.41, 0.58], [5.22, 0.5, 2.01], [2.48, 2.91, 6.14], [0.3, 8.45, 4.5], [7.57, 9.58, 3.37], [8.82, 1.78, 8.24], [3.23, 8.37, 9.54], [2.81, 8.19, 2.51], [7.81, 2.76, 3.61]]}}, "density": {"method": "The volume that VASP's r²SCAN+rVV10 gave after the learned potential's quench.", "known_error": "It was 4% from the measured density (root mean square) in 45 oxide glasses and dense films.", "g_per_cm3": 6.96}, "thermal_conductivity": {"method": "Calculated by the harmonic theory of Allen and Feldman, in r²SCAN+rVV10 without spin, by our plane-wave PAW DFT code. That relaxed the cell's atoms again at its volume, to 0.003 eV/Å, and found its force constants by perturbation theory, at 500 eV and Γ. They were interpolated to 4×4×4 wavevectors, with the long-ranged forces of the Born charges. A mode's diffusivity sums its couplings to the others by the heat flux, and we gave that sum's delta function a Gaussian's standard deviation of 1.1 meV, which is four spacings of the lower half of the modes. The modes have Bose–Einstein statistics, and the structure is frozen at every temperature. Anharmonicity, the long free paths of sound waves, any electrons' heat and a film's interfaces are left out.", "known_error": "It usually reads low, and it failed its check on films. For about 55 bulk oxide glasses at room temperature, it gave a median 0.8 of the measured value, and 0.65 to 1.1 for eight in ten. About a quarter of those were measured as diffusivities, which we multiplied by our own heat capacities. For 19 oxide and nitride films the median was 0.8 too, but that range was 0.5 to 1.6, and it predicted the changes between one laboratory's films no better than assuming none. In–Zn and In–Ga–Zn oxides read 0.45 to 0.75, and no oxide of Hf or Zr could be checked. Other temperatures are nearly unchecked, and the cold values can be much lower still, as Si₃N₄'s was at 100 K.", "at_300_k_w_per_m_k": 0.862, "along_x_y_and_z_at_300_k_w_per_m_k": [0.852, 0.86, 0.874], "by_temperature_w_per_m_k": {"100 K": 0.46, "150 K": 0.618, "200 K": 0.73, "250 K": 0.808, "300 K": 0.862, "400 K": 0.928, "500 K": 0.963, "600 K": 0.985}}, "dielectric_response": {"method": "Perturbation theory in r²SCAN+rVV10 by our DFT code, on a shifted 2×2×2 mesh, with the ions' part from the harmonic modes at Γ. One soft mode can dominate that part in a cell.", "known_error": "These weren't themselves checked against measurements. In 356 oxide cells both constants were a median 2% above those of a method in VASP, whose static constant erred by about 25% against measured oxides. That one was 1.6 to 1.8 times too high for five of nine films with much La or Zr, and only 0.4 to 0.6 of the four highest measured constants, those of Nb₂O₅, SrTa₂O₆, LaLuO₃ and a bismuth borate.", "electronic_dielectric_constant": 4.54, "static_dielectric_constant": 16.5, "mean_born_charges_e": {"In": 3.4, "O": -2.14, "Sn": 4.13}}, "run_times": ["r²SCAN+rVV10 relaxation, perturbation theory with a field and Allen–Feldman sums in our DFT code (97 atoms): 625 s on 16 vCPUs (AMD EPYC)."]}